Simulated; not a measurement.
{"formula": "Cu9ZnAl2", "space_group": "P4/mmm", "property": "plasma frequency and Fermi velocity", "method": {"name": "r²SCAN", "program": "The DFT code and BoltzTraP2 26.3.1", "known_error": "In our tests on 28 metals, its plasma frequencies missed the measured ones by 13% in the median and were mostly too high, most of all in the magnets Fe and FeSn, at 1.7 and 2.6 times the measured."}, "notes": ["BoltzTraP2 interpolated the bands from 6084 irreducible k-points. The sums over the Fermi surface are at 300 K, without spin–orbit coupling. The plasma frequency is Drude's, unscreened. All electrons are taken to have one mean free path λ, which isn't calculated. Correlations that make electrons heavier are left out."], "structure": {"cell": {"a": 3.631, "c": 10.941}, "sites": [["Cu", "1a", 0, 0, 0], ["Cu", "2e", 0, 0.5, 0.5], ["Cu", "2g", 0, 0, 0.3325], ["Cu", "4i", 0, 0.5, 0.1662], ["Zn", "1c", 0.5, 0.5, 0], ["Al", "2h", 0.5, 0.5, 0.3324]], "relaxed_in": "r²SCAN", "starting_structure": "a calculated one from the Alexandria database"}, "values": {"plasma_frequency_eV": 8.17, "rms_fermi_velocity_1e5_m_per_s": 10.3, "resistivity_times_mean_free_path_1e-16_ohm_m2": 7.82, "lowest_plasma_frequency_eV": 7.86, "highest_plasma_frequency_eV": 8.32, "resistivity_times_mean_free_path_along_best_axis_1e-16_ohm_m2": 7.48, "resistivity_times_mean_free_path_along_worst_axis_1e-16_ohm_m2": 8.59}, "ground_state": {"method": "r²SCAN", "program": "dft", "energy_above_hull_meV_per_atom": 7, "magnetic_order": "none"}, "notes_on_the_results": {"notes": ["The plasma frequency is 8.32 eV in the ab plane and 7.86 along c, with a root mean square of 8.17. On their own k-mesh, these sums have 0.29 states per eV and atom at the Fermi level.", "The resistivity times λ is 7.48 × 10⁻¹⁶ Ω m² in the ab plane and 8.59 along c, with a harmonic mean of 7.82."]}, "run_times": {"this_property": ["r²SCAN single point with band energies (12 atoms, 324 k-points, bands at 60 k-points): 20 s on 4 vCPUs (AMD EPYC).", "r²SCAN single point with band energies, 20 runs (12 atoms, 324 k-points): from 9 s (bands at 140 k-points) to 28 s (bands at 760 k-points) on 16 vCPUs (AMD EPYC), summing to 6.4 min.", "BoltzTraP2, band interpolation and Boltzmann transport, 5 runs (12 atoms, 7 bands): from 15 s (140 irreducible k-points) to 73 s (2,280 irreducible k-points) on 4 vCPUs (AMD EPYC), summing to 2.8 min.", "BoltzTraP2, band interpolation and Boltzmann transport (12 atoms, 7 bands, 6,084 irreducible k-points): 3.2 min on 32 vCPUs (AMD EPYC).", "Together these used 3.6 vCPU-hours."]}}